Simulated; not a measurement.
{"formula": "MnTiO3", "space_group": "R-3", "property": "the optical frequencies, with the atoms that move in each", "method": {"name": "lattice dynamics at Γ, starting from the crystal as relaxed in PBE0", "program": "our DFT code", "run_in": "PBE0", "as_run": ["Our DFT code calculated the vibrations at Γ by perturbation theory in PBE0, for the relaxed crystal, in its magnetic order. The force constants come from a coarser k-mesh than usual, on which soft polar vibrations come out too soft."], "in_general": "The harmonic frequencies at the zone centre of the primitive cell are calculated in the ground state's own method and magnetic order, for a metal or an insulator. They leave out the longitudinal shift, anharmonicity and the rest of the zone, so they can't show that a crystal is stable. Against 15 or more crystals' measurements, r²SCAN's and HSE06's highest frequency was typically 2 or 3% off, more if soft. Our DFT code gives the force constants, or VASP the forces on displaced atoms, from which our own scripts take them. The scripts impose the crystal's symmetry and the acoustic sum rule, and find the modes."}, "notes": ["Our DFT code calculated the vibrations at Γ by perturbation theory in PBE0, for the relaxed crystal, in its magnetic order. The force constants come from a coarser k-mesh than usual, on which soft polar vibrations come out too soft."], "values": {"lowest_optical_vibration_at_Γ_in_cm⁻¹": 160, "highest_vibration_at_Γ_without_the_longitudinal_shift_in_cm⁻¹": 702}, "structure": {"cell": {"a": 5.121, "c": 14.294}, "sites": [["Mn", "6c", 0, 0, 0.1407], ["Ti", "6c", 0, 0, 0.3526], ["O", "18f", 0.0136, 0.378, 0.9231]], "relaxed_in": "PBE0", "starting_structure": "a measured one from the Crystallography Open Database"}, "notes_on_the_results": {"notes": ["Optical vibrations at Γ in cm⁻¹, each with the element that has the largest share of its kinetic energy: 160 (89% Mn), 192 (×2, 90% Mn), 203 (×2, 59% Mn), 214 (56% Mn), 238 (89% Ti), 263 (×2, 91% O), 283 (×2, 70% O), 332 (×2, 50% Ti), 359 (99% O), 376 (78% O), 410 (×2, 91% O), 473 (100% O), 475 (×2, 67% O), 493 (55% O), 510 (×2, 88% O), 599 (×2, 87% O), 701 (95% O), 702 (99% O). In a polar crystal these are the transverse frequencies.", "Each element's frequency in cm⁻¹, if one of its atoms moved in every primitive cell, all in step, with the other atoms held, as a root mean square over sites and directions: Mn 190, Ti 345 and O 448. The root mean square of all the frequencies at Γ, with the three acoustic ones as zero, is 389 cm⁻¹."]}, "run_times": {"this_calculation": ["Our DFT code, PBE0 DFPT Γ-point phonons with their ground state (10 atoms, 50 k-points, spin-polarised): 16 min on 16 vCPUs (AMD EPYC)."]}}